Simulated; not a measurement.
{"material": "amorphous SiO₂/largely crystalline HfO₂ with an oxide layer of 50% Na and 50% Zr", "family": "dipole layers between amorphous silica and largely crystalline hafnia", "design": {"dopant": "Zr", "codopant": "Na", "share": 50}, "added_cations_1e14_per_cm2": {"Na": 3.63, "Zr": 3.63}, "method": "Learned potentials made this structure. NEP89 quenched the two films, and PET-MAD relaxed them, and then, with every mass set to 25 u, melted the middle of the stack at 5000 K, held it at 3200 K for 4.5 ps, cooled it to 1400 K in 9 ps and then to 100 K, and relaxed it. r²SCAN at 500 eV (PAW, Γ point, dipole correction) then relaxed it for up to 12 steps, towards 0.12 eV/Å. Atoms tagged 0 stayed where the potentials put them, and those tagged 2 moved as one body. The undoped stacks' and crystalline oxides' values were calculated beforehand in the DFT code, with the same PAW files. A threshold shift is the vacuum step of a blank, which is the same stack with a layer of HfO₂, less this stack's.", "check_against_measurements": "This method missed its check: for six elements, differences between mean shifts were 0.32 V off, where 0.25 was allowed and predicting no change gives 0.44. That supports a large change's direction, and not its size. The other quantities are unchecked. No measured shift was compared for Na. No measured shift was compared for Zr.", "limits": "There is no silicon channel, gate metal or fixed charge, and the layer was put at the interface by hand. The potentials have no explicit long-range electrostatics. PET-MAD's energies favour large dipoles more than r²SCAN's do, so it probably exaggerates differences between layers. The slab's free faces can set its gap. The melt's height is fixed by an assumed volume for each oxide, which the added thickness mostly repeats.", "note": "This is one small glass. Its step scatters from glass to glass by 0.6 to 1.2 V, depending on the layer, so only the mean of many is a prediction. A state's shares are as the DFT code divides it among the atoms, and another division would give other shares.", "zero_of_the_shifts": "The blank only adds HfO₂ to HfO₂, which should shift nothing, yet its vacuum step lies 0.26 ± 0.05 V from that of the stack with no layer, for an unknown cause. So the zero of these shifts is unsure by about that much, and those from the blank were mostly more negative than the measured ones.", "threshold_shift_of_all_cells_V": {"mean": -0.966, "standard_error": 0.083, "cells": 127, "mean_from_the_stack_with_no_layer": -0.701}, "r2SCAN": {"vacuum_step_hafnia_less_silica_eV": 1.061, "slab_gap_eV": 3.353, "highest_filled_state_shares": {"O": 0.95, "Si": 0.0, "Hf": 0.05, "Zr": 0.01, "Na": 0.0}, "lowest_empty_state_shares": {"O": 0.68, "Si": 0.26, "Hf": 0.0, "Zr": 0.01, "Na": 0.05}, "threshold_shift_V": -1.515, "largest_force_left_eV_per_angstrom": 0.097, "dopants": {"Na": {"effective_coordination_number": 3.82, "oxygen_bond_angstrom": 2.371, "share_of_its_oxygens_on_Si": 0.69, "share_of_its_oxygens_on_Hf": 0.5}, "Zr": {"effective_coordination_number": 5.15, "oxygen_bond_angstrom": 2.075, "share_of_its_oxygens_on_Si": 0.4, "share_of_its_oxygens_on_Hf": 0.7}}, "Si_O_Si_bridges": 41, "oxygens_on_one_Si": 14, "O_O_bonds": 0}, "structure_from_the_learned_potentials": {"cell_angstrom": [10.5, 10.5, 29.0], "elements": "O O Si Si Si O O O Si O O Si O O Si O Si O Si Si O O O O O Si O Si O O O O Si O Si Si O O Si O O O O Si O O O O O O Si O O Si O O O O O O Si O Si O Si Si O O O Si Si O O O O O O O Hf O O Hf O Hf O Hf Hf O Hf O Hf Hf O O Hf O O O Hf O O O O O O Hf O O Hf O O Hf O O Hf O Hf O Hf O Hf Hf Hf O Hf O Hf O O O Hf O O O O O O O O O Hf O O Hf O Zr O Na O Zr O O Na Zr O O O O Na Na O Zr", "tags": "111000111001100110111010000111100000001000100111101011110011111010111000221111211121221112211211222122211221112111112111122122111212121122111112111111111111111111", "positions_angstrom": [[5.363, 8.886, 10.902], [9.515, 0.876, 10.53], [0.744, 6.757, 11.36], [5.177, 0.056, 6.985], [10.236, 8.836, 7.371], [8.065, 0.122, 8.684], [4.174, 2.782, 16.556], [0.441, 0.34, 12.587], [5.955, 6.657, 16.613], [1.141, 4.42, 7.764], [4.697, 5.555, 5.804], [0.575, 5.624, 14.143], [1.406, 1.751, 10.612], [2.021, 5.082, 5.4], [1.091, 3.98, 6.198], [1.042, 8.279, 11.865], [1.228, 7.362, 16.468], [6.965, 6.523, 6.948], [9.089, 10.061, 9.77], [4.833, 4.979, 9.563], [1.244, 6.258, 9.828], [5.476, 10.496, 8.548], [8.019, 6.812, 9.316], [4.266, 1.364, 6.586], [8.49, 2.088, 6.955], [3.159, 6.142, 5.93], [2.283, 10.496, 5.614], [5.0, 10.266, 10.112], [1.172, 5.754, 12.578], [3.783, 2.306, 9.743], [5.122, 6.492, 10.004], [9.384, 10.019, 6.575], [2.674, 8.983, 6.128], [4.204, 9.258, 6.706], [2.622, 1.268, 6.598], [8.585, 3.684, 6.611], [8.774, 4.814, 7.792], [2.877, 6.382, 7.517], [2.596, 1.205, 9.698], [6.706, 0.15, 6.379], [2.934, 7.616, 5.246], [1.292, 8.655, 6.96], [9.486, 8.879, 13.519], [8.154, 0.487, 7.106], [1.854, 2.555, 6.02], [8.434, 8.997, 10.79], [3.238, 4.755, 9.444], [1.432, 9.34, 14.387], [5.494, 3.959, 10.691], [9.471, 7.399, 7.178], [4.799, 2.454, 10.996], [7.084, 4.106, 6.021], [7.053, 7.028, 11.736], [0.084, 1.542, 11.571], [5.652, 1.053, 10.938], [2.367, 8.507, 16.623], [10.009, 3.853, 5.765], [5.543, 4.683, 8.168], [9.799, 0.909, 15.667], [9.618, 6.558, 11.244], [8.308, 7.394, 10.8], [7.108, 9.427, 14.753], [0.48, 9.298, 13.094], [2.164, 1.002, 8.158], [5.475, 7.314, 11.365], [2.068, 5.464, 8.581], [9.345, 6.723, 18.636], [3.359, 10.346, 10.196], [4.182, 2.756, 12.427], [8.352, 6.4, 7.81], [6.032, 5.204, 6.694], [10.206, 9.215, 8.951], [9.449, 3.289, 22.109], [1.943, 10.15, 21.49], [2.05, 1.326, 15.558], [4.619, 0.15, 17.262], [4.931, 5.353, 16.592], [4.247, 6.88, 18.623], [3.386, 8.55, 21.939], [7.716, 0.209, 18.029], [7.657, 4.524, 20.198], [8.985, 8.876, 18.48], [10.028, 8.634, 23.754], [5.889, 3.52, 20.42], [1.974, 1.555, 23.415], [3.155, 1.514, 21.752], [3.761, 8.909, 18.129], [5.087, 5.648, 20.815], [6.458, 9.979, 16.574], [4.203, 3.332, 21.905], [8.76, 1.371, 21.905], [0.873, 0.063, 19.767], [0.314, 8.617, 19.516], [6.884, 4.706, 22.65], [6.026, 10.353, 20.786], [6.676, 3.339, 18.329], [9.84, 6.984, 21.868], [7.286, 7.697, 23.68], [6.011, 6.57, 22.729], [10.2, 0.088, 18.01], [9.954, 10.125, 21.614], [1.579, 3.506, 21.616], [2.055, 8.602, 23.569], [6.975, 1.858, 20.994], [1.482, 6.366, 17.752], [0.7, 6.876, 23.329], [1.797, 6.765, 21.63], [2.232, 1.777, 19.876], [6.052, 7.229, 19.752], [2.233, 5.139, 19.847], [1.966, 4.981, 23.638], [3.672, 1.702, 18.244], [10.152, 4.926, 20.153], [5.602, 9.128, 19.079], [8.733, 1.712, 17.119], [6.79, 6.325, 18.038], [8.794, 5.193, 21.87], [1.562, 6.545, 15.104], [2.225, 3.226, 15.655], [7.842, 8.441, 16.926], [0.667, 6.648, 19.721], [3.097, 5.126, 21.93], [0.586, 3.338, 23.31], [4.283, 3.631, 19.096], [8.456, 8.493, 22.275], [9.97, 1.373, 23.597], [0.974, 10.334, 16.199], [3.332, 4.412, 14.492], [5.187, 8.123, 16.55], [7.453, 10.287, 22.273], [3.436, 5.128, 18.176], [9.99, 5.164, 23.65], [10.217, 1.667, 20.311], [5.47, 8.341, 21.492], [7.475, 6.825, 21.263], [3.038, 8.622, 19.973], [4.016, 6.717, 22.99], [4.382, 10.474, 22.177], [10.339, 8.227, 16.399], [7.861, 8.948, 20.123], [0.816, 3.326, 19.607], [2.242, 0.08, 18.093], [4.738, 1.244, 19.925], [0.762, 10.223, 23.203], [9.774, 3.148, 18.242], [4.715, 4.558, 13.22], [6.945, 6.52, 15.345], [3.426, 7.995, 14.408], [4.642, 6.645, 12.578], [8.447, 7.884, 15.026], [6.925, 1.499, 15.981], [6.231, 3.934, 14.231], [8.739, 3.977, 14.161], [6.141, 3.398, 16.241], [1.979, 3.485, 17.703], [0.654, 4.12, 14.747], [9.915, 2.834, 12.164], [9.576, 6.184, 14.28], [8.409, 0.491, 13.776], [9.535, 4.233, 10.484], [8.181, 3.829, 16.433], [8.416, 4.754, 18.364]]}, "structure_after_r2SCAN": {"cell_angstrom": [10.5, 10.5, 29.0], "elements": "O O Si Si Si O O O Si O O Si O O Si O Si O Si Si O O O O O Si O Si O O O O Si O Si Si O O Si O O O O Si O O O O O O Si O O Si O O O O O O Si O Si O Si Si O O O Si Si O O O O O O O Hf O O Hf O Hf O Hf Hf O Hf O Hf Hf O O Hf O O O Hf O O O O O O Hf O O Hf O O Hf O O Hf O Hf O Hf O Hf Hf Hf O Hf O Hf O O O Hf O O O O O O O O O Hf O O Hf O Zr O Na O Zr O O Na Zr O O O O Na Na O Zr", "tags": "111000111001100110111010000111100000001000100111101011110011111010111000221111211121221112211211222122211221112111112111122122111212121122111112111111111111111111", "positions_angstrom": [[5.41, 8.902, 10.89], [9.611, 0.912, 10.46], [0.843, 6.741, 11.269], [5.177, 0.056, 6.985], [10.236, 8.836, 7.371], [8.065, 0.122, 8.684], [4.574, 2.602, 16.31], [0.643, 0.274, 12.415], [6.376, 6.472, 16.383], [1.141, 4.42, 7.764], [4.697, 5.555, 5.804], [0.897, 5.473, 13.968], [1.48, 1.868, 10.557], [2.021, 5.082, 5.4], [1.091, 3.98, 6.198], [1.28, 8.239, 11.681], [1.634, 7.211, 16.242], [6.965, 6.523, 6.948], [9.114, 10.091, 9.765], [4.845, 5.005, 9.564], [1.216, 6.286, 9.712], [5.476, 10.496, 8.548], [8.068, 6.834, 9.314], [4.266, 1.364, 6.586], [8.49, 2.088, 6.955], [3.159, 6.142, 5.93], [2.283, 10.496, 5.614], [5.031, 10.284, 10.121], [1.34, 5.645, 12.358], [3.864, 2.327, 9.69], [5.165, 6.521, 9.97], [9.384, 10.019, 6.575], [2.674, 8.983, 6.128], [4.204, 9.258, 6.706], [2.622, 1.268, 6.598], [8.585, 3.684, 6.611], [8.774, 4.814, 7.792], [2.877, 6.382, 7.517], [2.655, 1.25, 9.679], [6.706, 0.15, 6.379], [2.934, 7.616, 5.246], [1.292, 8.655, 6.96], [9.797, 8.755, 13.345], [8.154, 0.487, 7.106], [1.854, 2.555, 6.02], [8.461, 9.038, 10.792], [3.247, 4.782, 9.46], [1.78, 9.268, 14.161], [5.551, 3.983, 10.659], [9.471, 7.399, 7.178], [4.856, 2.475, 10.972], [7.084, 4.106, 6.021], [7.126, 7.028, 11.697], [0.196, 1.533, 11.522], [5.706, 1.072, 10.91], [2.785, 8.346, 16.363], [10.009, 3.853, 5.765], [5.543, 4.683, 8.168], [10.197, 0.753, 15.484], [9.703, 6.612, 11.235], [8.387, 7.43, 10.792], [7.453, 9.248, 14.578], [0.764, 9.239, 12.933], [2.164, 1.002, 8.158], [5.551, 7.327, 11.337], [2.068, 5.464, 8.581], [9.797, 6.547, 18.399], [3.392, 10.393, 10.216], [4.254, 2.789, 12.401], [8.352, 6.4, 7.81], [6.032, 5.204, 6.694], [10.206, 9.215, 8.951], [9.927, 3.1, 21.857], [2.421, 9.961, 21.238], [2.462, 1.152, 15.362], [5.026, -0.032, 17.021], [5.405, 5.141, 16.375], [4.706, 6.676, 18.365], [3.863, 8.361, 21.687], [8.142, 0.027, 17.841], [8.107, 4.334, 19.933], [9.44, 8.683, 18.25], [10.505, 8.444, 23.502], [6.353, 3.316, 20.171], [2.452, 1.366, 23.163], [3.632, 1.324, 21.5], [4.194, 8.704, 17.89], [5.554, 5.461, 20.574], [6.864, 9.802, 16.406], [4.681, 3.143, 21.653], [9.238, 1.181, 21.652], [1.315, -0.116, 19.546], [0.776, 8.433, 19.27], [7.362, 4.517, 22.398], [6.512, 10.165, 20.533], [7.156, 3.055, 18.086], [10.318, 6.794, 21.616], [7.764, 7.507, 23.428], [6.489, 6.381, 22.477], [10.623, -0.069, 17.809], [10.432, 9.936, 21.362], [2.056, 3.316, 21.364], [2.532, 8.412, 23.317], [7.446, 1.662, 20.738], [1.918, 6.199, 17.497], [1.178, 6.687, 23.077], [2.275, 6.576, 21.378], [2.686, 1.602, 19.627], [6.506, 7.034, 19.512], [2.695, 4.955, 19.586], [2.444, 4.791, 23.386], [4.112, 1.51, 18.018], [10.618, 4.752, 19.915], [6.052, 8.938, 18.805], [9.138, 1.547, 16.952], [7.242, 6.133, 17.782], [9.271, 5.004, 21.618], [1.898, 6.443, 14.838], [2.599, 3.052, 15.46], [8.237, 8.25, 16.732], [1.137, 6.472, 19.495], [3.575, 4.937, 21.678], [1.063, 3.149, 23.058], [4.75, 3.459, 18.832], [8.934, 8.304, 22.023], [10.447, 1.184, 23.345], [1.377, 10.181, 16.023], [3.683, 4.429, 14.478], [5.587, 7.927, 16.321], [7.931, 10.097, 22.021], [3.884, 4.939, 17.911], [10.468, 4.975, 23.398], [10.671, 1.493, 20.064], [5.948, 8.152, 21.24], [7.952, 6.639, 21.006], [3.508, 8.382, 19.731], [4.493, 6.527, 22.738], [4.859, 10.285, 21.925], [10.75, 8.083, 16.207], [8.308, 8.765, 19.879], [1.268, 3.155, 19.371], [2.679, -0.129, 17.881], [5.199, 1.06, 19.677], [1.239, 10.034, 22.951], [10.222, 2.987, 18.006], [5.024, 4.549, 13.187], [7.303, 6.37, 15.064], [3.793, 7.98, 14.262], [4.756, 6.646, 12.553], [8.808, 7.73, 14.844], [7.356, 1.305, 15.764], [6.563, 3.751, 14.025], [9.044, 3.859, 14.015], [6.554, 3.188, 16.048], [2.392, 3.312, 17.47], [1.042, 3.964, 14.527], [9.992, 2.766, 12.186], [9.901, 6.013, 14.149], [8.682, 0.407, 13.707], [9.528, 4.25, 10.616], [8.59, 3.682, 16.208], [8.869, 4.588, 18.121]]}, "run_times": ["melt and quench of 2 cells with the learned potential PET-MAD, 64 runs (162 atoms): 2,088 to 6,656 s each on 4 vCPUs (AMD EPYC, Intel Xeon).", "r²SCAN relaxation, 127 runs (162 atoms): 109 to 982 s each on 16 vCPUs (AMD EPYC, Intel Xeon).", "HSE06 single point, 4 runs (162 atoms): 477 to 1,001 s each on 16 vCPUs (AMD EPYC, Intel Xeon)."]}